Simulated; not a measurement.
{"formula": "Sr2Ir3PdSb4", "space_group": "P-4m2", "property": "Bader charges", "method": {"name": "r²SCAN, with Bader's analysis of the density", "program": "our DFT code", "known_error": "In our tests on over 100 crystals, our DFT code's and VASP's mean charges of an element differed by 0.01 e in the median, and by about 0.3 e at most, in perchlorates, where our DFT code's match a calculation with all the electrons."}, "notes": ["Sites are numbered by element in the order of the structure's list, and are given only where an element's atoms differ by 0.05 e or more.", "A Bader charge is not an oxidation state: in a salt it's usually smaller, and in an alloy it also counts how the atoms share the space.", "Our own script averages the atoms' charges, and gives any maximum of the density on a bond between two like atoms of a non-metal or metalloid to those atoms.", "Electrons between the atoms, as in an electride, count as an atom's unless the density has a maximum there.", "The values leave out spin–orbit coupling."], "structure": {"cell": {"a": 4.655, "c": 10.369}, "sites": [["Sr", "2g", 0, 0.5, 0.2489], ["Ir", "1a", 0, 0, 0], ["Ir", "2g", 0, 0.5, 0.6196], ["Pd", "1b", 0.5, 0.5, 0], ["Sb", "1c", 0.5, 0.5, 0.5], ["Sb", "1d", 0, 0, 0.5], ["Sb", "2g", 0, 0.5, 0.8714]], "relaxed_in": "r²SCAN", "starting_structure": "a calculated one from the Alexandria database"}, "values": {"mean_charges_e": {"Sr": 1.43, "Ir": -1.15, "Pd": -0.5, "Sb": 0.28}, "charges_of_unlike_sites_e": {"Ir1": -0.98, "Ir2": -1.24, "Sb1": 0.37, "Sb2": 0.36, "Sb3": 0.19}, "mean_basin_volumes_Å3": {"Sr": 18.6, "Ir": 25.5, "Pd": 21.1, "Sb": 22.5}}, "ground_state": {"method": "r²SCAN", "program": "our DFT code", "energy_above_hull_meV_per_atom": 17, "magnetic_order": "none"}, "run_times": {"this_property": ["Our DFT code, r²SCAN single point with Bader charges (10 atoms, 384 k-points): 48 s on 4 vCPUs (AMD EPYC)."]}}